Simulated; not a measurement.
{"formula": "Ga3AlAs4", "space_group": "P-43m", "property": "electric field gradients and quadrupole couplings", "method": {"name": "r²SCAN", "program": "dft", "known_error": "In our tests on 74 crystals, 83 quadrupole couplings of various elements lay typically 10% from the measured ones, and within 25% four times in five, though small ones can be far off."}, "notes": ["The gradients are for atoms at rest. Vzz is the tensor's principal value of largest size. A coupling is the size of eQVzz/h, for the isotope's tabulated quadrupole moment Q (Stone, IAEA, INDC(NDS)-0833, 2021).", "The remaining notes are on the crystal's structure and ground state.", "The gap in r²SCAN is typically 20 to 30% too narrow, by our tests."], "values": {"sites": {"Ga": {"Vzz_1e21_V_per_m2": 0.073, "asymmetry": 0.0, "isotope": "69Ga", "quadrupole_coupling_size_MHz": 0.303, "highest_NQR_line_MHz": 0.152}, "Al": {"Vzz_1e21_V_per_m2": 0.0}, "As": {"Vzz_1e21_V_per_m2": -4.94, "asymmetry": 0.0, "Vzz_axis": "along ⟨111⟩ (towards a neighbouring Al)", "isotope": "75As", "quadrupole_coupling_size_MHz": 37.1, "highest_NQR_line_MHz": 18.6}}}, "structure": {"cell": {"a": 5.671}, "sites": [["Ga", "3c", 0, 0.5, 0.5], ["Al", "1a", 0, 0, 0], ["As", "4e", 0.2498, 0.2498, 0.2498]], "relaxed_in": "r²SCAN", "starting_structure": "an ordered model of a disordered alloy, made by putting other elements into a structure from the Materials Project or the Crystallography Open Database and relaxing it with the learned potential PET-OMat"}, "ground_state": {"method": "r²SCAN", "program": "dft", "energy_above_hull_meV_per_atom": 3, "magnetic_order": "none"}, "notes_on_the_results": {"notes": ["Among the atoms of As, Vzz lies along 4 different directions.", "By Löwdin's projections, As's p orbital along the axis of Vzz holds 1.27 electrons, and the two across it 1.21 each on average. These counts move charge from anions to cations, so they compare only between sites with like neighbours, and to about 0.03 electron. In our tests an imbalance of under 0.2 electron followed the gradient poorly."]}, "run_times": {"this_property": ["r²SCAN single point with electric field gradients (8 atoms, 256 k-points): 8 s on 4 vCPUs (AMD EPYC).", "r²SCAN single point (8 atoms, 256 k-points): 10 s on 4 vCPUs (AMD EPYC).", "Together these used 72 vCPU-seconds."]}}